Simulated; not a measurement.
{"conductor": "Al3Sc (L12)", "space_group": "Pm-3m (221)", "shape": "a free-standing (111) film", "atoms_in_the_bare_cut's_repeat": "Al9Sc3", "cover_on_the_upper_face": "N", "nominal_thickness_nm_at_r²SCAN's_lattice": 0.71, "series": ["The (111) films of Al3Sc (L12), with N on the upper face", "Covers on the 0.71 nm (111) film of Al3Sc (L12)"], "about": "The ballistic conductance counts the channels that are open along the current, with the atoms at rest. It's the most that this perfect periodic structure could pass, with ideal contacts, and isn't a resistivity: a real line conducts far less once it's longer than a mean free path, and roughness can scatter its surface's states most.", "method": "Plane-wave PAW DFT in VASP, in r²SCAN, PBEsol and RPBE, at 450 eV, with the datasets N, Al and Sc_sv, about 13 Å of vacuum and no dipole correction. The structure is r²SCAN's, and in PBEsol and RPBE it's scaled evenly to that method's own bulk volume, without being relaxed again. The self-consistent run, which gives the work function, has a Gaussian smearing of 0.06 eV, and k-points that span 60 Å or more. In its fixed potential we took the bands and their slopes at 865 k-points in r²SCAN, on a mesh that is 3 times as fine near the Fermi level. Our own script then continued each level linearly across its cell of that mesh, found the chemical potential at 300 K, and averaged the number of open channels over the electrons' energies. The bulk's values are calculated likewise, along the same direction. The nominal thickness is that of a layer that holds the conductor's atoms at the bulk's mean volume for an atom. The adsorption energy is over the bare film and half of a molecule of N2, at 0 K and with no zero-point energy, so a negative one binds. 1 fΩ m² is 10⁻¹⁵ Ω m², and one quantum is 77.5 µS.", "structure_found_by": "It's a flat cut through the crystal. It keeps r²SCAN's bulk lattice along its plane, in the shortest repeat. PBEsol relaxed all its atoms, both as cut and from a shaken start with no symmetry. The shaken one ended no lower, to within 5 meV, so r²SCAN then relaxed the other. Longer repeats and other packings weren't searched, so it needn't be the lowest form, and a real film might reconstruct or break up. One N atom in each repeat was then set on the upper face at 6 places in turn, and the whole film was shaken and relaxed in PBEsol. Those ended up to 0.31 eV apart, and r²SCAN relaxed the lowest, in any symmetry that it nearly had and that cost it no energy. It did the same for the next that was over 0.02 eV higher, and this is the lower of the two. Other coverages, other orders and starts beneath the face weren't tried. The cover has one atom in each repeat of the bare film, or 3.5 per nm². It's perfectly ordered, so it changes the bands but scatters nothing. Its atoms lie 5.8 Å apart, in rows that are 5.0 Å apart and run at 60° to [10-1] and 30° to [1-21]. r²SCAN's relaxation has 0.1 eV of smearing, and k-points that span 40 Å or more. With those it also tried a start with parallel moments and one with mixed signs. No moment of 0.1 μB stayed that lowers the cell by 3 meV, so the final runs start with no spin.", "tests": "Our sums gave free electrons' exact conductance within 1% in one, two and three dimensions, but they can miscount at a node or a small gap, usually upwards, unless the mesh there is very fine. Several metals' bulk conductances are within about 1% of those that a second code, our DFT code, gave by another method, and CoSi's and CuAl2's within 3%. A finer mesh moved most tested bulks' by at most about 1%. In seven films, of Cu, Ru, Mo, NiAl, MoP, CoSi and NbAs, a cutoff of 600 eV, 5 Å more vacuum, denser k-points or a finer mesh for the bands moved r²SCAN's conductance by at most 1.1%, its excess energy by 0.4% and its work function by 0.03 eV (0.7%). ", "lab_check": "The conductance hasn't been checked against measurements. The work functions missed our check, on 24 clean faces of ten elements, in films of 1.5 nm or more, against Derry, Kern and Worth's recommended values (as arXiv:1902.07811 quotes them). On average r²SCAN's were 0.28 eV (5.9%) off, PBEsol's 0.20 eV (4.2%) and RPBE's 0.41 eV (8.7%), mostly too low, where our mark was 5%. Their changes between faces were 38 to 43% off, against a mark of 35%, though about 89% had the right sign.", "doubts": ["Some of these results are doubtful; see the notes after them."], "results": {"r²SCAN": {"ballistic_conductance_along": {"[10-1]": {"in_quanta_of_2e2_over_h_per_nm_of_width": 3.82, "per_area_of_the_cross_section_per_fOhm_m2": 0.418, "the_bulk's_per_fOhm_m2": 0.571, "over_the_bulk's": 0.731, "over_the_bare_film's": 1.52, "quanta_with_the_chemical_potential_shifted_by_eV": {"-0.2": 3.72, "-0.1": 3.6, "+0.1": 2.98, "+0.2": 3.1}, "conductivity_over_the_bulk's_if_all_states_had_one_lifetime": 0.31}, "[1-21]": {"in_quanta_of_2e2_over_h_per_nm_of_width": 4.26, "per_area_of_the_cross_section_per_fOhm_m2": 0.466, "the_bulk's_per_fOhm_m2": 0.562, "over_the_bulk's": 0.829, "over_the_bare_film's": 1.72, "quanta_with_the_chemical_potential_shifted_by_eV": {"-0.2": 4.07, "-0.1": 3.97, "+0.1": 3.41, "+0.2": 3.28}, "conductivity_over_the_bulk's_if_all_states_had_one_lifetime": 0.338}}, "density_of_states_at_the_chemical_potential_per_eV_and_atom_of_the_conductor": 0.568, "the_bulk's_density_of_states": 0.291, "mean_of_the_two_faces'_work_functions_eV": 4.5, "adsorption_energy_eV_per_atom": -1.39}, "PBEsol": {"lengths_scaled_by": 0.9967, "ballistic_conductance_along": {"[10-1]": {"in_quanta_of_2e2_over_h_per_nm_of_width": 3.82, "per_area_of_the_cross_section_per_fOhm_m2": 0.42, "the_bulk's_per_fOhm_m2": 0.576, "over_the_bulk's": 0.728, "over_the_bare_film's": 1.51, "quanta_with_the_chemical_potential_shifted_by_eV": {"-0.2": 3.8, "-0.1": 3.64, "+0.1": 2.97, "+0.2": 3.22}, "conductivity_over_the_bulk's_if_all_states_had_one_lifetime": 0.295}, "[1-21]": {"in_quanta_of_2e2_over_h_per_nm_of_width": 4.35, "per_area_of_the_cross_section_per_fOhm_m2": 0.478, "the_bulk's_per_fOhm_m2": 0.567, "over_the_bulk's": 0.843, "over_the_bare_film's": 1.73, "quanta_with_the_chemical_potential_shifted_by_eV": {"-0.2": 4.18, "-0.1": 4.01, "+0.1": 3.43, "+0.2": 3.34}, "conductivity_over_the_bulk's_if_all_states_had_one_lifetime": 0.335}}, "density_of_states_at_the_chemical_potential_per_eV_and_atom_of_the_conductor": 0.638, "the_bulk's_density_of_states": 0.31, "mean_of_the_two_faces'_work_functions_eV": 4.49, "adsorption_energy_eV_per_atom": -1.3}, "RPBE": {"lengths_scaled_by": 1.0122, "ballistic_conductance_along": {"[10-1]": {"in_quanta_of_2e2_over_h_per_nm_of_width": 3.73, "per_area_of_the_cross_section_per_fOhm_m2": 0.404, "the_bulk's_per_fOhm_m2": 0.562, "over_the_bulk's": 0.718, "over_the_bare_film's": 1.35, "quanta_with_the_chemical_potential_shifted_by_eV": {"-0.2": 3.77, "-0.1": 3.66, "+0.1": 2.97, "+0.2": 3.12}, "conductivity_over_the_bulk's_if_all_states_had_one_lifetime": 0.302}, "[1-21]": {"in_quanta_of_2e2_over_h_per_nm_of_width": 4.19, "per_area_of_the_cross_section_per_fOhm_m2": 0.453, "the_bulk's_per_fOhm_m2": 0.556, "over_the_bulk's": 0.814, "over_the_bare_film's": 1.53, "quanta_with_the_chemical_potential_shifted_by_eV": {"-0.2": 4.2, "-0.1": 4.09, "+0.1": 3.41, "+0.2": 3.21}, "conductivity_over_the_bulk's_if_all_states_had_one_lifetime": 0.335}}, "density_of_states_at_the_chemical_potential_per_eV_and_atom_of_the_conductor": 0.619, "the_bulk's_density_of_states": 0.328, "mean_of_the_two_faces'_work_functions_eV": 4.33, "adsorption_energy_eV_per_atom": -0.94}}, "agreement_on_the_conductance_per_area": {"[10-1]": {"range_across_methods_as_percent_of_their_mean": 4, "it_is": "below the bulk's in every method"}, "[1-21]": {"range_across_methods_as_percent_of_their_mean": 5, "it_is": "below the bulk's in every method"}}, "inside_the_film": {"about": "In r²SCAN. The shares of the conductance along [10-1] weigh each state by its projections on the atoms' spheres, which favour d orbitals.", "layers": 3, "spacings_of_the_top_layers_in_the_bulk_and_here_A": [[2.359, 2.506], [2.359, 2.42]], "the_cover": {"atoms_per_nm2": 3.5, "height_over_the_conductor's_highest_atom_A": 0.7, "bonds_within_1.25_times_its_shortest_A": {"Al": [1.82, 1.82], "Sc": [1.97]}, "percent_of_the_conductance": 3.9}, "percent_of_the_conductance_by_layer_from_the_top": [["Al3Sc", 25.4], ["Al3Sc", 35.5], ["Al3Sc", 35.1]]}, "structure_in_r²SCAN": {"repeat_A": [[5.7793, 0.0, 0.0], [2.8897, 5.0051, 0.0]], "currents'_directions": {"[10-1]": [1.0, 0.0, 0.0], "[1-21]": [0.0, -1.0, 0.0]}, "atoms_A": [["Al", 1.43, 0.699, 7.447], ["Al", 2.938, 3.246, 7.447], ["Al", 4.389, 0.732, 7.447], ["Sc", 5.811, 3.229, 7.526], ["Al", 7.273, 4.073, 9.798], ["Al", 5.8, 1.547, 9.887], ["Al", 4.349, 4.061, 9.887], ["Sc", 2.895, 1.545, 9.976], ["Al", 4.411, 2.421, 12.164], ["Al", 2.795, -0.134, 12.56], ["Al", 1.391, 2.298, 12.56], ["Sc", -0.068, -0.166, 12.287], ["N", 1.334, 3.981, 13.26]]}, "notes_on_the_results": {"doubts": ["Of the bare film. In r²SCAN, PBEsol and RPBE the conductance changes by over half within 0.1 eV of the chemical potential, so a small error in the levels would move it much."]}, "run_times": ["r²SCAN relaxation of a bulk crystal, in VASP (4 atoms): 21 s on 16 vCPUs (AMD EPYC).", "r²SCAN bands of a bulk crystal, in VASP (4 atoms): 249 s on 32 vCPUs (Intel Xeon).", "PBEsol relaxation of a bulk crystal, in VASP, 2 runs (4 atoms): 11 to 19 s each on 16 vCPUs (AMD EPYC).", "PBEsol bands of a bulk crystal, in VASP (4 atoms): 132 s on 32 vCPUs (AMD EPYC).", "RPBE relaxation of a bulk crystal, in VASP, 2 runs (4 atoms): 11 to 17 s each on 16 vCPUs (AMD EPYC).", "RPBE bands of a bulk crystal, in VASP (4 atoms): 50 s on 32 vCPUs (AMD EPYC).", "PBEsol relaxation of a film, in VASP, 10 runs (12 to 13 atoms): 53 to 1,207 s each on 16 vCPUs (AMD EPYC, Intel Xeon).", "r²SCAN relaxation of a film, in VASP, 3 runs (12 to 13 atoms): 182 to 1,308 s each on 16 vCPUs (AMD EPYC, Intel Xeon).", "r²SCAN single point of a film, in VASP, 7 runs (12 to 13 atoms): 151 to 803 s each on 16 vCPUs (AMD EPYC, Intel Xeon).", "r²SCAN bands of a film, in VASP, 2 runs (12 to 13 atoms): 1,647 to 11,543 s each on 16 vCPUs (AMD EPYC).", "r²SCAN single point of a bulk crystal, in VASP (4 atoms): 198 s on 16 vCPUs (AMD EPYC).", "PBEsol bands of a film, in VASP, 2 runs (12 to 13 atoms): 2,171 to 4,530 s each on 16 vCPUs (AMD EPYC).", "PBEsol single point of a bulk crystal, in VASP (4 atoms): 56 s on 16 vCPUs (AMD EPYC).", "RPBE bands of a film, in VASP, 2 runs (12 to 13 atoms): 1,480 to 6,015 s each on 16 vCPUs (Intel Xeon).", "RPBE single point of a bulk crystal, in VASP (4 atoms): 57 s on 16 vCPUs (Intel Xeon).", "PBEsol relaxation of a film, in VASP, which ended unfinished, 2 runs (13 atoms): 2,134 to 2,197 s each on 16 vCPUs (AMD EPYC).", "r²SCAN relaxation of a molecule, in VASP, 2 runs (2 atoms): 21 to 35 s each on 16 vCPUs (AMD EPYC).", "r²SCAN single point of a molecule, in VASP (2 atoms): 20 s on 16 vCPUs (AMD EPYC).", "PBEsol single point of a film, in VASP (12 atoms): 77 s on 16 vCPUs (AMD EPYC).", "PBEsol relaxation of a molecule, in VASP, 2 runs (2 atoms): 8 to 25 s each on 16 vCPUs (AMD EPYC, Intel Xeon).", "PBEsol single point of a molecule, in VASP (2 atoms): 11 s on 16 vCPUs (AMD EPYC).", "RPBE single point of a film, in VASP (12 atoms): 140 s on 16 vCPUs (AMD EPYC).", "RPBE relaxation of a molecule, in VASP, 2 runs (2 atoms): 7 to 18 s each on 16 vCPUs (AMD EPYC, Intel Xeon).", "RPBE single point of a molecule, in VASP (2 atoms): 19 s on 16 vCPUs (AMD EPYC)."]}